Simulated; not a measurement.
{"fragment": "Ni(cyclo[CCHCHCHCH])Cp", "formula": "NiC10H9", "abbreviations": {"Cp": "cyclopentadienyl, C5H5"}, "face": "Ni(111)", "about": "Part of a network of reactions for the thermal atomic layer deposition of Ni on itself. The slab was cut from the crystal at rev-vdW-DF2's lattice (a = 3.497 Å), and is 6.1 Å thick, with its lowest 50% of atoms held. It's a magnet in rev-vdW-DF2, with up to 0.7 μB on an atom, and the learned potentials that proposed its structures take no spin. In rev-vdW-DF2's tests of this slab with Cl, CO and an adatom, a finer k-mesh than the energies' moved an energy of adsorption by up to 0.01 eV (0.8%), a wider cell (where the site was the same) by 0.007 eV (0.4%), and more held layers by 0.01 eV (0.6%), where the percentages are of those energies' mean size. r²SCAN+rVV10 makes the clean slab a stronger magnet than rev-vdW-DF2 does (0.81 μB an atom against 0.65), and can stand apart on it: counted from CH₄ and H₂, it puts a C atom 0.48 eV higher, against at most 0.13 on the pure metals without spin.", "method": "Plane-wave PAW DFT. rev-vdW-DF2 made the structures and vibrations, from starts that learned potentials proposed, and r²SCAN+rVV10, optB88-vdW and RPBE are single points on those structures. optB88-vdW is close kin to rev-vdW-DF2, so their agreement shows little, and RPBE has no dispersion, so it binds large fragments too weakly. A star marks what is adsorbed. Each fragment is alone in its cell on a clean face, where a film that grows is crowded and rough. Energies are electronic, with no zero-point energy unless they say so. The slab is Ni100, with its lowest 50 atoms held, in a cell of 1.32 nm² by 25 Å, with a dipole correction. Its k-mesh is 2×2 shifted for structures and 2×2 shifted for energies, which are extrapolated from a Gaussian smearing of 0.2 eV. Each energy had a search for lower electronic states. rev-vdW-DF2's also tested for a magnet, and the other methods have spin only where it found one. Free molecules and solids were relaxed in rev-vdW-DF2 too, in cells and meshes of their own, and each method has one cutoff for them and the slab. Atoms count as bonded within 1.22 times the sum of their covalent radii plus 0.1 Å, and hollows of different stacking aren't told apart. Wavenumbers are with the slab held still, so by the reduced mass the stretch of a bond to one of its atoms is too low, by up to about half where that atom is much the lighter.", "search": "The learned potential PET-MAD relaxed 112 starts, which were made by docking it at random sites. It then tried 96 changes to the lowest. Another learned potential relaxed 144 more starts. DFT relaxed 4 of the proposed structures.", "known_errors": ["Against 9 binding energies of H, O and small molecules on Ru, Rh and Ir, derived from measurements, the mean absolute error was 0.33 eV (29% of the mean size) in rev-vdW-DF2, 0.49 (43%) in r²SCAN+rVV10, 0.33 (29%) in optB88-vdW and 0.29 (25%) in RPBE. In rev-vdW-DF2, all of them were too strong. RPBE's error is mostly that of NH₃ and two alkanes, which it binds too weakly or not at all. In rev-vdW-DF2, 7 differences between them of over 0.2 eV (0.61 on average) were 25% off, and 100% had the right sign. So rev-vdW-DF2 missed our pass mark (0.2 eV and 25%, with differences under 50% off and 85% right in sign). Trends between faces are barely tested. No measured case had a halogen, a precursor or a large ligand, or was on Mo or a compound.", "In all 26 whole reactions that were checked against tabulated enthalpies (of metal halides, carbonyls and RuO₄), all four methods put the way from the gaseous precursor to the film too far uphill, by a mean 1.6 to 1.9 eV a molecule (47% to 57% of the mean size). Their spread doesn't show this error, and how it's shared among the steps is unknown.", "A random 75 early fragments were searched again, about three times as hard and from another seed. In rev-vdW-DF2 that found a state over 0.1 eV lower (3% of a mean formation energy) in 6 of them, by at most 0.8 eV. The larger ones among them had had about 50 to 65 starts on PET-MAD, where later ones have 112."], "first_starts_that_became_something_else_on_PET-MAD": {"Ni(cyclo[CCCHCHCH])(Cp)* + H*": 15, "Ni(cyclo[CCHCHCHCH])2* + H*": 2, "Ni(cyclo[CCHCHCHCH])(cyclo[CCCHCHCH])* + 2 H*": 2, "Ni(CCHCHCHC)(Cp)* + H*": 1}, "formation_energy_eV": {"reaction": "Ni(solid) + 10 CH4(g) → Ni(cyclo[CCHCHCHCH])(Cp)* + 15.5 H2(g)", "rev-vdW-DF2": 9.84, "r²SCAN+rVV10": 11.05, "optB88-vdW": 9.9, "RPBE": 13.18, "range": "3.34 eV, 30% of their mean size (1.21 eV without RPBE)", "signs": "agree"}, "in_rev-vdW-DF2": {"bonded": "Ni to 3 Ni; C to 2 Ni; C to 1 Ni (×4)", "bonds_to_the_slab_Å": {"Ni1–Ni(s)": [2.42, 2.44, 2.52], "C12–Ni(s)": [2.05, 2.27], "C13–Ni(s)": [2.03], "C15–Ni(s)": [2.09], "C17–Ni(s)": [2.07], "C19–Ni(s)": [1.97]}, "own_bonds_Å": {"Ni1–C2": 2.08, "Ni1–C4": 2.11, "C2–C4": 1.43, "Ni1–C6": 2.14, "C4–C6": 1.42, "Ni1–C8": 2.17, "C6–C8": 1.44, "Ni1–C10": 2.14, "C2–C10": 1.43, "C8–C10": 1.42, "Ni1–C12": 1.91, "C12–C13": 1.48, "C13–C15": 1.44, "C15–C17": 1.46, "C12–C19": 1.48, "C17–C19": 1.47}, "bader_charge_e": -0.31, "bader_charges_e": {"Ni1": 0.42, "C2": -0.1, "C4": -0.1, "C6": -0.1, "C8": -0.1, "C10": -0.09, "C12": -0.28, "C13": -0.13, "C15": -0.12, "C17": -0.12, "C19": -0.12}, "work_function_eV": {"clean": 5.34, "with_it": 4.32}, "d_band_centre_of_the_bonded_atoms_when_clean_eV": -1.46, "moment_of_the_cell_μB": {"clean": 64.57, "with_it": 62.8}, "largest_move_of_a_slab_atom_Å": 0.16, "wavenumbers_cm-1": "50 54 66 87 103 112 147 208 254 279 290 303 346 362 395 562 565 568 600 700 755 762 769 772 782 807 807 812 822 851 874 884 934 951 982 992 1000 1015 1036 1037 1084 1106 1207 1233 1241 1296 1311 1321 1325 1393 1413 3040 3048 3057 3084 3103 3119 3131 3145 3151", "poses_and_their_eV_above_it_on_the_structures_mesh": [["Ni to 3 Ni; C to 2 Ni; C to 1 Ni (×4)", 0.0], ["Ni to 3 Ni; C to 1 Ni (×6); C to 3 Ni; C to 2 Ni", 0.22], ["Ni to 4 Ni; C to 1 Ni (×7); C to 2 Ni", 0.31]], "structure_Å": "Ni1 0.00 0.00 2.03; C2 0.16 0.05 4.10; H3 1.12 0.02 4.62; C4 -0.63 -1.08 3.73; H5 -0.38 -2.13 3.90; C6 -1.78 -0.59 3.06; H7 -2.59 -1.19 2.65; C8 -1.72 0.84 3.04; H9 -2.48 1.51 2.62; C10 -0.53 1.24 3.70; H11 -0.18 2.27 3.84; C12 1.89 -0.10 1.77; C13 2.88 0.99 1.93; H14 2.61 1.99 2.28; C15 4.20 0.42 2.06; H16 5.06 0.95 2.45; C17 4.09 -1.03 2.05; H18 4.79 -1.67 2.60; C19 2.66 -1.35 1.93; H20 2.23 -2.26 2.37; Ni(s) -1.31 0.80 0.03; Ni(s) -0.10 -1.38 0.03; Ni(s) 1.17 0.77 0.06; Ni(s) 2.39 -1.42 -0.01; Ni(s) 3.70 0.87 0.08; Ni(s) 4.86 -1.36 0.16"}, "notes_on_the_results": {"doubts": ["It has a ring that lies on the slab, and holds its Ni by only one carbon, so it's well on the way to splitting."]}, "run_times": ["a search for a fragment's poses with the learned potential PET-MAD (120 atoms): 1,627 s on 16 vCPUs (AMD EPYC).", "relaxations with a learned potential, and not DFT (120 atoms): 37 s on one shared H100.", "rev-vdW-DF2 relaxation of a slab, 5 runs (100 to 120 atoms): 457 to 2,332 s each on 16 vCPUs (AMD EPYC, Intel Xeon).", "rev-vdW-DF2 single point on a slab, with a search for lower electronic states, 3 runs (100 to 120 atoms): 339 to 577 s each on 16 vCPUs (AMD EPYC, Intel Xeon).", "r²SCAN+rVV10 single point on a slab, with a search for lower electronic states, 2 runs (100 to 120 atoms): 732 to 781 s each on 16 vCPUs (AMD EPYC, Intel Xeon).", "optB88-vdW single point on a slab, with a search for lower electronic states, 2 runs (100 to 120 atoms): 275 to 526 s each on 16 vCPUs (AMD EPYC, Intel Xeon).", "RPBE single point on a slab, with a search for lower electronic states, 2 runs (100 to 120 atoms): 321 to 389 s each on 16 vCPUs (Intel Xeon).", "rev-vdW-DF2 force constants of an adsorbate by finite differences in the DFT code, 4 runs (120 atoms): 1,350 to 2,845 s each on 16 vCPUs (AMD EPYC, Intel Xeon)."]}